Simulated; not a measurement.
{"formula": "Na5Fe3F14", "space_group": "P4/mnc", "property": "phonon spectrum", "method": {"name": "harmonic phonons by finite displacements in r²SCAN+U", "program": "Our DFT code for the forces and phonopy 4.13 for the interpolation, with our own scripts for the force constants and sums", "known_error": "In our tests of r²SCAN, 11 of 136 crystals with a measured structure had an imaginary mode, and in 7 crystals whose lowest mode was at 20i to 73i cm⁻¹, VASP's lay within 9 cm⁻¹ of it."}, "notes": ["The force constants are from frozen waves at 6 distinct wavevectors, on a superlattice that is at least 14 Å across.", "Its magnetic state has less symmetry than its space group, as has any distortion that comes with it, which can split modes, and where it makes two kinds of one named point, the softer is listed.", "The LO–TO splitting is from Born charges and ε∞ found by perturbation theory in our DFT code with PBEsol+U, on the crystal as relaxed in PBEsol+U, with a U of 3.5 eV on Fe, so the longitudinal modes and the highest frequency are less sure than the rest.", "The optical frequencies at Γ are without the shift of the longitudinal modes.", "The zone's boundary is listed only where a wave doubles the cell.", "The forces are those of its calculated ferrimagnetic order at 0 K.", "The dispersion's lines are in the reciprocal axes of the conventional cell, and run from Γ up to the wave that doubles the primitive cell. A point with * is interpolated, which is least sure for the lowest branches, and can make a real mode imaginary. At ζ = 0 the longitudinal modes have their shift for that direction. Only the lowest and the highest modes are listed, and … stands for the rest.", "A negative frequency is an imaginary one.", "The remaining notes are on the crystal's structure and ground state.", "In our tests on five chlorides and bromides, the gap in r²SCAN with a U was up to 1.5 eV too narrow. We have tested no fluoride, whose gap may be several eV too narrow.", "r²SCAN+U can choose the wrong magnetic order, or give one to a crystal that really has none."], "caution": "Some of these results are doubtful; see the notes after them.", "structure": {"cell": {"a": 7.276, "c": 10.432}, "sites": [["Na", "2a", 0, 0, 0], ["Na", "8g", 0.2192, 0.7192, 0.25], ["Fe", "2b", 0, 0, 0.5], ["Fe", "4c", 0, 0.5, 0], ["F", "4e", 0, 0, 0.317], ["F", "8h", 0.2523, 0.593, 0], ["F", "16i", 0.0434, 0.3135, 0.1274]], "relaxed_in": "r²SCAN+U (U = 2.5 eV on Fe)", "starting_structure": "a calculated one from the Materials Project"}, "values": {"has_imaginary_modes": true, "most_imaginary_frequency_cm-1": -64, "most_imaginary_at": "Γ", "highest_frequency_cm-1": 617, "optical_frequencies_at_gamma_cm-1": [-64, -64, -28, -28, 3, 19, 19, 30, 30, 35, 38, 48, 48, 48, 53, 53, 70, 70, 77, 77, 84, 84, 86, 90, 99, 100, 101, 101, 103, 103, 105, 112, 118, 131, 136, 140, 140, 146, 150, 154, 154, 155, 157, 157, 158, 179, 179, 187, 188, 188, 193, 193, 196, 196, 201, 206, 209, 209, 211, 213, 217, 218, 221, 221, 222, 223, 223, 230, 232, 239, 240, 240, 247, 252, 253, 257, 257, 270, 270, 270, 271, 271, 273, 273, 273, 273, 283, 285, 286, 286, 286, 291, 296, 296, 305, 325, 327, 393, 393, 402, 414, 414, 416, 416, 421, 421, 430, 436, 439, 466, 476, 484, 490, 492, 492, 506, 509, 511, 511, 528, 534, 534, 538, 538, 561, 566, 583, 603, 604], "highest_longitudinal_frequency_at_gamma_cm-1": 610, "frequencies_at_zone_boundary_cm-1": {"X": [-59, -59, -32, -32, 14, 14, 27, 27, 38, 38, 41, 41, 50, 50, 52, 52, 72, 72, 72, 72, 74, 74, 80, 80, 88, 88, 91, 91, 105, 105, 108, 108, 119, 119, 121, 121, 131, 131, 136, 136, 143, 143, 155, 155, 156, 156, 168, 168, 171, 171, 185, 185, 191, 191, 193, 193, 203, 203, 206, 206, 208, 208, 210, 210, 217, 217, 229, 229, 233, 233, 235, 235, 241, 241, 249, 249, 253, 253, 260, 260, 270, 270, 271, 271, 274, 274, 276, 276, 282, 282, 287, 287, 290, 290, 298, 298, 315, 315, 344, 344, 370, 370, 392, 392, 412, 412, 415, 415, 422, 422, 450, 450, 459, 459, 472, 472, 495, 495, 502, 502, 527, 527, 538, 538, 546, 546, 557, 557, 604, 604, 612, 612], "R": [-54, -54, -27, -27, 23, 23, 25, 25, 39, 39, 45, 45, 52, 52, 57, 57, 63, 63, 69, 69, 78, 78, 79, 79, 86, 86, 90, 90, 102, 102, 105, 105, 115, 115, 122, 122, 130, 130, 145, 145, 149, 149, 154, 154, 159, 159, 163, 163, 168, 168, 176, 176, 186, 186, 198, 198, 201, 201, 205, 205, 213, 213, 215, 215, 224, 224, 225, 225, 231, 231, 238, 238, 239, 239, 251, 251, 256, 256, 261, 261, 262, 262, 270, 270, 272, 272, 275, 275, 280, 280, 286, 286, 294, 294, 297, 297, 315, 315, 344, 344, 367, 367, 398, 398, 401, 401, 424, 424, 424, 424, 451, 451, 453, 453, 487, 487, 492, 492, 504, 504, 515, 515, 533, 533, 555, 555, 557, 557, 607, 607, 608, 608], "Z": [-51, -51, -51, -51, 26, 26, 28, 28, 28, 28, 45, 45, 46, 46, 46, 46, 57, 57, 57, 57, 71, 71, 77, 77, 77, 77, 104, 104, 104, 104, 106, 106, 108, 108, 124, 124, 135, 135, 145, 145, 145, 145, 148, 148, 152, 152, 170, 170, 170, 170, 188, 188, 189, 189, 198, 198, 198, 198, 207, 207, 207, 207, 212, 212, 218, 218, 229, 229, 229, 229, 231, 231, 238, 238, 242, 242, 258, 258, 264, 264, 264, 264, 265, 265, 280, 280, 280, 280, 280, 280, 287, 287, 287, 287, 294, 294, 294, 294, 326, 326, 400, 400, 400, 400, 416, 416, 420, 420, 420, 420, 432, 432, 479, 479, 503, 503, 503, 503, 503, 503, 514, 514, 535, 535, 535, 535, 564, 564, 584, 584, 603, 603], "M": [-47, -47, -39, -39, -34, -34, -12, -12, 39, 39, 48, 48, 60, 60, 60, 60, 63, 63, 81, 81, 82, 82, 85, 85, 90, 90, 106, 106, 112, 112, 113, 113, 114, 114, 120, 120, 129, 129, 130, 130, 142, 142, 166, 166, 167, 167, 169, 169, 174, 174, 175, 175, 177, 177, 192, 192, 205, 205, 205, 205, 210, 210, 220, 220, 221, 221, 231, 231, 233, 233, 245, 245, 249, 249, 250, 250, 252, 252, 261, 261, 266, 266, 266, 266, 275, 275, 275, 275, 279, 279, 279, 279, 291, 291, 302, 302, 343, 343, 356, 356, 366, 366, 366, 366, 390, 390, 414, 414, 418, 418, 453, 453, 463, 463, 474, 474, 486, 486, 495, 495, 511, 511, 527, 527, 549, 549, 596, 596, 604, 604, 617, 617], "A": [-34, -34, -34, -34, -21, -21, 30, 30, 45, 45, 53, 53, 53, 53, 59, 59, 74, 74, 74, 74, 74, 74, 83, 83, 94, 94, 94, 94, 100, 100, 113, 113, 118, 118, 118, 118, 121, 121, 138, 138, 145, 145, 158, 158, 158, 158, 160, 160, 181, 181, 181, 181, 194, 194, 197, 197, 204, 204, 204, 204, 212, 212, 218, 218, 218, 218, 226, 226, 239, 239, 239, 239, 248, 248, 257, 257, 257, 257, 257, 257, 263, 263, 263, 263, 263, 263, 273, 273, 281, 281, 290, 290, 297, 297, 297, 297, 348, 348, 348, 348, 363, 363, 366, 366, 394, 394, 397, 397, 450, 450, 455, 455, 455, 455, 482, 482, 491, 491, 497, 497, 497, 497, 502, 502, 564, 564, 600, 600, 600, 600, 616, 616]}, "dispersion_cm-1": {"(ζ, 0, 0)": {"ζ = 0": [-64, -64, -28, -28, 0, 0, 0, 3, 19, 30, 30, 35, 38, 48, 48, 48, 53, 53, 70, 70, 77, 77, "…", 566, 583, 603, 604, 610], "ζ = 1/12*": [-64, -63, -32, -29, 9, 12, 14, 20, 20, 31, 32, 35, 36, 46, 48, "…", 568, 582, 603, 604, 610], "ζ = 1/4*": [-64, -51, -46, -36, 22, 25, 25, 28, 31, 35, 38, 39, 40, 49, 52, 53, "…", 571, 583, 606, 607, 612], "ζ = 1/2": [-59, -59, -32, -32, 14, 14, 27, 27, 38, 38, 41, 41, 50, 50, 52, 52, 72, 72, 72, 72, 74, 74, 80, 80, 88, 88, 91, 91, 105, 105, "…", 538, 538, 546, 546, 557, 557, 604, 604, 612, 612]}, "(ζ, ζ, 0)": {"ζ = 0": [-64, -64, -28, -28, 0, 0, 0, 3, 19, 30, 30, 35, 38, 48, 48, 48, 53, 53, 70, 70, 77, 77, "…", 566, 583, 603, 604, 610], "ζ = 1/4*": [-52, -52, -48, -43, -13, 6, 28, 37, 38, 42, 43, 44, 48, 49, 56, "…", 583, 587, 606, 610, 611], "ζ = 1/2": [-47, -47, -39, -39, -34, -34, -12, -12, 39, 39, 48, 48, 60, 60, 60, 60, 63, 63, 81, 81, 82, 82, 85, 85, 90, 90, 106, 106, 112, 112, "…", 527, 527, 549, 549, 596, 596, 603, 603, 617, 617]}, "(0, 0, ζ)": {"ζ = 0": [-64, -64, -28, -28, 0, 0, 0, 3, 19, 19, 30, 30, 35, 39, 48, 48, 48, 53, 53, 70, 70, 77, 77, 84, 84, 90, "…", 566, 581, 583, 603, 604], "ζ = 1/4*": [-61, -61, -35, -35, 15, 20, 20, 26, 26, 32, 32, 33, 33, 44, 44, 47, 48, 58, 58, 64, 64, 73, 73, 87, "…", 565, 582, 584, 603, 603], "ζ = 1/2": [-51, -51, -51, -51, 26, 26, 28, 28, 28, 28, 45, 45, 46, 46, 46, 46, 57, 57, 57, 57, 71, 71, 77, 77, 77, 77, 104, 104, 104, 104, "…", 514, 514, 535, 535, 535, 535, 564, 564, 584, 584, 603, 603]}}, "density_of_states": {"bin_width_cm-1": 40, "percent_of_modes": [4, 9, 10, 8, 9, 12, 12, 7, 2, 3, 5, 3, 6, 3, 2, 2], "percent_imaginary": 3.5}, "mean_frequency_cm-1": null, "zero_point_energy_meV_per_atom": null, "vibrational_entropy_J_per_K_mol_atoms": null, "isochoric_heat_capacity_J_per_K_mol_atoms": null}, "ground_state": {"method": "r²SCAN+U", "program": "our DFT code", "energy_above_hull_meV_per_atom": 14, "magnetic_order": "ferrimagnetic", "kind_of_order_is_decided_in_this_method": false}, "notes_on_the_results": {"notes": ["There are imaginary modes at 6 of the 6 wavevectors that were calculated. The lowest calculated mode is 64i cm⁻¹ at Γ. It has 79% of its kinetic energy on F and 21% on Na. F moves furthest. So the crystal would distort at 0 K, unless zero-point motion prevents it. Heat can make such a structure stable, which harmonic phonons can't show.", "The sums over the modes don't count as values, since they need every mode to be real. With every imaginary mode, which is 3.5% of all, taken as a real one of the same size, the sums over the zone give a mean frequency of 247 cm⁻¹, a zero-point energy of 45.9 meV per atom, and at 298 K an entropy of 29.3 and a heat capacity of 21.5 J/(K·mol of atoms). The lowest gap in the spectrum runs from 356 to 363 cm⁻¹.", "The remaining notes are on the crystal's structure and ground state.", "The crystal's relaxation began in space group P4_22_12 with 44 atoms in the primitive cell, and ended within 0.03 Å of the higher symmetry of space group P4/mnc.", "Another structure of this formula, a measured one (COD 1507764) in space group P2_1/c, lies 5 meV per atom below the crystal.", "The magnetic order is undecided, since the lowest states are too close to rank with confidence."]}, "run_times": {"this_property": ["Our DFT code, r²SCAN+U single point, 155 runs (spin-polarised): from 22 s (44 atoms, 32 k-points) to 4.4 min (88 atoms, 16 k-points) on 16 vCPUs, summing to 4.2 h.", "Our DFT code, PBEsol+U single point, 2 runs (spin-polarised): 34 s (44 atoms, 64 k-points) and 42 s (88 atoms, 12 k-points) on 16 vCPUs (Intel Xeon).", "Our DFT code, PBEsol+U relaxation, 2 runs (88 atoms, spin-polarised): 39 s (32 k-points, 2 steps) and 4.2 min (12 k-points, 15 steps) on 16 vCPUs.", "Our DFT code, PBEsol+U single point with band energies, 2 runs (44 atoms, 64 k-points, spin-polarised): 32 s (bands at 29 k-points) and 40 s (bands at 3 k-points) on 16 vCPUs.", "Our DFT code, PBEsol+U DFPT permittivity and Born charges with their ground state (44 atoms, 36 k-points, further k-points of its own for the field's response, spin-polarised): 2.7 min on 16 vCPUs (Intel Xeon).", "phonopy, phonon spectrum and thermal properties from given force constants (44 atoms): 11 s on 4 vCPUs (AMD EPYC).", "phonopy, phonon density of states from given force constants (44 atoms): 3 s on 4 vCPUs (AMD EPYC).", "phonopy, phonon dispersion from given force constants (44 atoms): 3 s on 4 vCPUs (Intel Xeon).", "Together these used 70 vCPU-hours."]}}